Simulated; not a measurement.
{"formula": "PbMn2F8", "space_group": "I-42m", "property": "band gap", "method": {"name": "HSE06, without phonons or spin–orbit coupling, but for the values that name the coupling", "program": "dft", "known_error": "In our tests on 44 magnetic insulators of 3d metals, HSE06 missed the measured gap, mostly an edge of absorption, by 0.7 eV on average, and was usually too wide."}, "notes": ["Excitations within a partly filled d shell can absorb light far below this gap.", "That is with the moments along c, and is only an estimate, since a magnet's band edges may be other states in the two methods.", "Coordinates of k are in the reciprocal axes of the conventional cell.", "The remaining notes are on the crystal's structure and ground state.", "r²SCAN+U can choose the wrong magnetic order, or give one to a crystal that really has none."], "caution": "The crystal's structure or ground state is in some doubt; see the notes after the results.", "values": {"band_gap_eV": 3.71, "gap_type": "direct", "valence_top_at": "Γ", "conduction_bottom_at": "Γ", "least_direct_gap_eV": 3.71, "band_gap_with_spin_orbit_eV": 3.61, "sizes_of_the_largest_moments_within_atomic_spheres_μB": {"Mn": 3.28}}, "structure": {"cell": {"a": 4.94, "c": 12.162}, "sites": [["Pb", "2a", 0, 0, 0], ["Mn", "4e", 0, 0, 0.3059], ["F", "8i", 0.187, 0.187, 0.4112], ["F", "8i", 0.1876, 0.1876, 0.195]], "relaxed_in": "r²SCAN+U (U = 1.7 eV on Mn)", "starting_structure": "a calculated one from the Open Quantum Materials Database"}, "ground_state": {"method": "r²SCAN+U", "program": "dft", "energy_above_hull_meV_per_atom": 0, "band_gap_eV": 1.97, "band_gap_with_spin_orbit_eV": 1.87, "magnetic_order": "ferromagnetic", "kind_of_order_is_decided_in_this_method": false}, "notes_on_the_results": {"notes": ["Both edges belong to the majority spin.", "The valence bands are as high at the zone-boundary point k = (0.5, 0.5, 0.5), to within 0.01 eV.", "The conduction bands are as low at the zone-boundary point k = (0.5, 0.5, 0), to within 0.01 eV.", "The gap with spin–orbit coupling is HSE06's, less the 0.10 eV that the coupling takes from the gap in r²SCAN+U on this structure.", "The remaining notes are on the crystal's structure and ground state.", "The crystal's relaxation began in space group I-4 with 11 atoms in the primitive cell, and ended within 0.03 Å of the higher symmetry of space group I-42m.", "The magnetic order is undecided, since the lowest states are too close to rank with confidence.", "The gap depends on the order: in r²SCAN+U and on the same k-points, another state, with opposed spins and no net moment, has a gap that is 0.12 eV wider."]}, "run_times": {"this_property": ["HSE06 single point with band energies (11 atoms, 75 k-points, bands at 4 k-points, spin-polarised): 41 s on 16 vCPUs (Intel Xeon)."]}}